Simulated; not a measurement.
{"formula": "NaCl", "space_group": "Fm-3m", "property": "the optical frequencies, with the atoms that move in each", "method": {"name": "lattice dynamics at Γ, starting from the crystal as relaxed in rVV10", "program": "VASP 6.6.1", "run_in": "rVV10", "as_run": ["VASP calculated the vibrations at Γ from displacements in rVV10, for the relaxed crystal."], "in_general": "The harmonic frequencies at the zone centre of the primitive cell are calculated in the ground state's own method and magnetic order, for a metal or an insulator. They leave out the longitudinal shift, anharmonicity and the rest of the zone, so they can't show that a crystal is stable. Against 15 or more crystals' measurements, r²SCAN's and HSE06's highest frequency was typically 2 or 3% off, more if soft. Our DFT code gives the force constants, or VASP the forces on displaced atoms, from which our own scripts take them. The scripts impose the crystal's symmetry and the acoustic sum rule, and find the modes."}, "notes": ["VASP calculated the vibrations at Γ from displacements in rVV10, for the relaxed crystal."], "structure": {"cell": {"a": 5.6}, "sites": [["Na", "4a", 0, 0, 0], ["Cl", "4b", 0.5, 0.5, 0.5]], "relaxed_in": "rVV10", "starting_structure": "a measured one from the Crystallography Open Database"}, "values": {"lowest_optical_vibration_at_Γ_in_cm⁻¹": 176, "highest_vibration_at_Γ_without_the_longitudinal_shift_in_cm⁻¹": 176}, "notes_on_the_results": {"notes": ["Optical vibrations at Γ in cm⁻¹: 176 (×3). Its kinetic energy is 61% Na and 39% Cl. In a polar crystal these are the transverse frequencies.", "Each element's frequency in cm⁻¹, if one of its atoms moved in every primitive cell, all in step, with the other atoms held, as a root mean square over sites and directions: Na 137 and Cl 110. That leaves out the forces between an atom and its own copies, the nearest 4.0 Å away, so an atom that moved alone could be far faster. The root mean square of all the frequencies at Γ, with the three acoustic ones as zero, is 124 cm⁻¹."]}, "run_times": {"this_calculation": ["VASP, rVV10 forces in one displaced cell for Γ phonons, 2 runs (2 atoms, 6×6×6 k-mesh): 13 to 16 s each on 16 vCPUs."]}}